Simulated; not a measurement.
{"formula": "CaTaF7", "space_group": "P2_1/m", "property": "dielectric response", "method": {"name": "r²SCAN perturbation theory, at 0 K", "program": "dft", "known_error": "In our tests against measurements, in r²SCAN, electronic permittivities under 5, in transition metals' compounds, were typically 10% off (4 crystals), and static ones under 20 were 4% off (85, mostly measured at room temperature)."}, "notes": ["The indices and the reflectance, at normal incidence, hold well below the gap and above the vibrations, and the polarisability is by Clausius and Mossotti's relation. A single permittivity is a mean over directions, and the single index and the reflectance follow from the mean electronic permittivity. The principal indices are listed lowest first, and the birefringence is their spread.", "Tensors have x along a and y in the plane of a and b, and a Born tensor is that of the atom at its site's listed position, with a row for each direction of the field. An element's sites are numbered in the structure's order.", "The listed frequencies are harmonic, at Γ and transverse, with each degenerate set given once. Stability away from Γ wasn't calculated.", "The values leave out spin–orbit coupling.", "The remaining notes are on the crystal's structure and ground state.", "The gap of a halide in r²SCAN is typically 25 to 35% too narrow, by our tests."], "caution": "The crystal's structure or ground state is in some doubt; see the notes after the results.", "structure": {"cell": {"a": 4.758, "b": 7.04, "c": 6.505, "beta": 94.57}, "sites": [["Ca", "2e", 0.028, 0.25, 0.3208], ["Ta", "2e", 0.4762, 0.25, 0.7805], ["F", "2e", 0.1734, 0.25, 0.9576], ["F", "2e", 0.6041, 0.25, 0.4982], ["F", "2e", 0.6684, 0.25, 0.0602], ["F", "4f", 0.1942, 0.0753, 0.6316], ["F", "4f", 0.3125, 0.5184, 0.2159]], "relaxed_in": "r²SCAN", "starting_structure": "a guess, made by putting other elements into another crystal's structure, and relaxing or resizing it with learned potentials"}, "values": {"static_permittivity": 10.1, "electronic_permittivity": 2.45, "ionic_permittivity": 7.64, "refractive_index": 1.56, "principal_refractive_indices": [1.554, 1.557, 1.584], "birefringence": 0.03, "reflectance_below_the_gap": 0.049, "electronic_polarisability_Å3_per_formula_unit": 8.44, "static_permittivity_tensor": [[9.9, 0, -0.32], [0, 11.3, 0], [-0.32, 0, 9.0]], "electronic_permittivity_tensor": [[2.44, 0, 0.03], [0, 2.42, 0], [0.03, 0, 2.5]], "born_charges_e": [{"site": "Ca", "mean": 2.72, "tensor": [[2.7, 0, -0.04], [0, 2.65, 0], [0.09, 0, 2.81]]}, {"site": "Ta", "mean": 5.11, "tensor": [[5.05, 0, 0.2], [0, 4.96, 0], [0.08, 0, 5.32]]}, {"site": "F1", "mean": -1.08, "tensor": [[-1.38, 0, 0.59], [0, -0.58, 0], [0.67, 0, -1.28]]}, {"site": "F2", "mean": -1.14, "tensor": [[-1.05, 0, 0.55], [0, -0.67, 0], [0.53, 0, -1.69]]}, {"site": "F3", "mean": -1.16, "tensor": [[-0.97, 0, -0.63], [0, -0.64, 0], [-0.62, 0, -1.86]]}, {"site": "F4", "mean": -1.15, "tensor": [[-1.18, -0.46, -0.39], [-0.47, -1.23, -0.3], [-0.37, -0.24, -1.03]]}, {"site": "F5", "mean": -1.08, "tensor": [[-0.99, -0.64, 0.06], [-0.66, -1.63, 0.06], [-0.01, -0.06, -0.63]]}], "infrared_active_frequencies_cm-1": [103, 121, 121, 146, 151, 165, 180, 206, 257, 268, 291, 304, 309, 331, 342, 347, 385, 429, 456, 493, 503, 568, 600, 656], "permittivity_that_each_adds": [0.06, 1.5, 0.28, 0.82, 2.01, 0.03, 0.07, 1.34, 0.29, 0.24, 0.1, 0.0, 0.0, 0.02, 0.04, 0.06, 0.01, 0.05, 0.01, 0.29, 0.12, 0.18, 0.11, 0.01], "other_optical_frequencies_cm-1": [62, 70, 90, 93, 115, 129, 138, 145, 150, 163, 207, 254, 262, 275, 294, 318, 331, 342, 392, 395, 463, 479, 485, 520, 566, 587, 667], "highest_polar_longitudinal_frequency_cm-1": 669}, "ground_state": {"method": "r²SCAN", "program": "dft", "energy_above_hull_meV_per_atom": 14, "magnetic_order": "none"}, "notes_on_the_results": {"notes": ["Of the 7.64 that the ions add to the mean permittivity, 2.01 comes from the vibration at 151 cm⁻¹ (kinetic energy 83% Ca and 15% F), 1.50 from that at 121 cm⁻¹ (63% F and 37% Ca) and 1.34 from that at 206 cm⁻¹ (64% Ca and 36% F). The polar vibrations' mean frequency, weighted by what each adds and taken over inverse squares, is 160 cm⁻¹.", "The lowest optical vibration's kinetic energy is 65% F and 30% Ta, and the highest one's 100% F.", "The structure's symmetry forbids piezoelectricity.", "The remaining notes are on the crystal's structure and ground state.", "The crystal lies 14 meV per atom above another structure of this formula, one from the Materials Project in space group P2_1/c."]}, "run_times": {"this_property": ["r²SCAN DFPT Γ-point phonons, permittivity and Born charges with their ground state (18 atoms, 48 k-points, further k-points of its own for the field's response): 45 s on 16 vCPUs (Intel Xeon)."]}}